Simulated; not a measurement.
{"formula": "BaNi2Ge", "space_group": "R-3m", "property": "relaxed structure and formation energy", "method": {"name": "r²SCAN", "program": "dft", "known_error": "On alloys and other crystals with few anions or none in our tests, it missed measured formation enthalpies by 0.05 eV per atom and volumes by 1.5% on average. Its competing phases and elements may have used any of our builds. Put on one zero, their energies agreed within 0.13 meV per atom in nine of ten, but about one magnetic run in fifty ended in another state."}, "notes": ["A learned potential took the relaxation's first steps, and DFT finished it. No distortion of lower symmetry was looked for, except any that an order of spins or orbitals brings, so the crystal may be unstable against one.", "The hull is built from a list of measured and predicted phases of these elements, in the same method. Most of those were relaxed by a learned potential and then loosely by DFT, which in a few left the potential's cell as it was.", "In our tests the cohesive energies of 22 transition metals missed by 0.4 eV per atom on average, and a compound carries its elements' errors in proportion.", "The states at the Fermi level are averaged over about 0.1 eV.", "The formation energy is relative to bcc Ba, ferromagnetic fcc Ni and diamond Ge."], "structure": {"cell": {"a": 4.128, "c": 16.642}, "sites": [["Ba", "3a", 0, 0, 0], ["Ni", "6c", 0, 0, 0.1865], ["Ge", "3b", 0, 0, 0.5]], "relaxed_in": "r²SCAN", "before_relaxation": {"source": "a calculated one from the Alexandria database", "space_group": "R-3m", "cell": {"a": 4.165, "c": 16.86}, "sites": [["Ba", "3a", 0, 0, 0], ["Ni", "6c", 0, 0, 0.1874], ["Ge", "3b", 0, 0, 0.5]]}}, "values": {"formation_energy_eV_per_atom": -0.375, "energy_above_hull_meV_per_atom": 36, "cohesive_energy_eV_per_atom": 4.18, "band_gap_eV": 0.0, "states_at_fermi_level_per_eV_per_atom": 0.71, "unenhanced_sommerfeld_coefficient_mJ_per_K2_per_mol_of_atoms": 1.67, "density_g_per_cm3": 6.64, "volume_Å3_per_atom": 20.46, "magnetic_order": "none", "dimensions_of_bonding": 3, "is_polar": false, "nearest_neighbours_Å": {"Ni–Ge": 2.41, "Ba–Ni": 3.1}, "neighbours": {"Ba": "8 Ni (2 at 3.10 and 6 at 3.41 Å) and 6 Ge at 3.66 Å", "Ni": "3 Ge at 2.41 Å, 3 Ni at 2.47 Å and 4 Ba (1 at 3.10 and 3 at 3.41 Å)", "Ge": "6 Ni at 2.41 Å and 6 Ba at 3.66 Å"}, "lowest_mixture_of_other_formulas": [{"formula": "BaNiGe", "space_group": "Pnma", "share_of_atoms": 0.75, "formation_energy_eV_per_atom": -0.548}, {"formula": "Ni", "share_of_atoms": 0.25}], "energy_above_that_mixture_meV_per_atom": 36}, "notes_on_the_results": {"notes": ["Another structure of this formula, one from Alexandria in space group Pmmn, lies 17 meV per atom below the crystal. That structure has a formation energy of −0.392 eV per atom and 20.5 Å³ per atom, and is listed with 8 atoms in its primitive cell. On its own mesh of k-points, that structure's gap is zero in r²SCAN.", "No lower state came from starting with parallel or opposed spins."]}, "run_times": {"relaxation_and_ground_state": ["The learned potential PET-OMat, first guess at the structure, which DFT may not use (4 atoms): 11 s on 4 vCPUs (AMD EPYC).", "r²SCAN single point, 9 runs: from 5 s (4 atoms, 500 k-points, light settings) to 11 s (8 atoms, 392 k-points, spin-polarised, light settings) on 4 vCPUs (AMD EPYC), summing to 68 s.", "r²SCAN single point, 2 runs (8 atoms, 250 k-points, spin-polarised, light settings): 6 to 7 s each on 16 vCPUs (AMD EPYC).", "r²SCAN relaxation (4 atoms, 500 k-points, 5 steps): 8 s on 4 vCPUs (AMD EPYC).", "r²SCAN relaxation (4 atoms, 2,560 k-points, 5 steps): 11 s on 16 vCPUs (AMD EPYC).", "r²SCAN single point with band energies (4 atoms, 675 k-points, bands at 264 k-points): 15 s on 4 vCPUs (AMD EPYC).", "Together these used 13 vCPU-minutes."]}}